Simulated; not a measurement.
{"formula": "Ba2GeSb4S10", "space_group": "P4_2/mbc", "property": "point defect", "of": {"defect": "N on S's site", "site": ["S", "16i", 0.0192, 0.1531, 0.3492]}, "method": {"name": "r²SCAN+rVV10 supercell at one k-point, searched from several starting structures in PBEsol, corrected for its size, and set against HSE06's band edges", "program": "VASP 6.6.1, with our DFT code for the band edges and the permittivity, and pydefect 0.10.1 for the correction", "known_error": "Twenty-four acceptors' levels were 0.26 eV from measured ones on average, and mostly too deep; formation energies were 0.5 eV off for Schottky and Frenkel pairs, nearly all in halides, and a like calculation of neutral oxygen vacancies was 0.8 eV off."}, "notes": ["Charges from +1 to −1 were calculated, in a supercell of 68 atoms whose images lie 11.4 Å apart. There, at one mean-value k-point, away from Γ, VASP relaxed 13 defect structures with PBEsol, and then, with r²SCAN+rVV10, the best at each charge that the defect held. A relaxation stops, often at its first step in the second functional, once it is predicted to gain under 4 meV more in the first or 8 meV in the second, and that gain is counted. One that runs out of steps may have up to 50 meV left. The size correction (after Kumagai and Oba) uses a static permittivity of 18 to 26 by axis. Of three sites it is on the one that is lowest at a charge of −1, by 0.01 and 0.24 eV in PBEsol. Its other charges were started only there, and on another site its levels may differ.", "N₂ is taken as no richer than at 1000 K and 1 bar, and all else is at 0 K.", "Only the nearest neighbours are listed, so longer bonds may be left out.", "The remaining notes are on the crystal's structure and ground state.", "The gap in r²SCAN+rVV10 is typically 20 to 30% too narrow, by our tests."], "caution": "Some of these results are doubtful; see the notes after them.", "structure": {"cell": {"a": 11.393, "c": 13.569}, "sites": [["Ba", "8g", 0.2334, 0.7334, 0.25], ["Ge", "4b", 0, 0, 0.25], ["Sb", "8h", 0.039, 0.845, 0], ["Sb", "8h", 0.1309, 0.4126, 0], ["S", "8h", 0.2306, 0.7437, 0], ["S", "16i", 0.0192, 0.1531, 0.3492], ["S", "16i", 0.021, 0.3185, 0.1335]], "relaxed_in": "r²SCAN+rVV10", "starting_structure": "a measured one from the Crystallography Open Database"}, "values": {"host_band_gap_eV": 1.85, "stable_charges": [1, -1], "further_charges_may_be_stable": true, "transition_levels": [{"charges": "+1/-1", "above_valence_band_eV": 0.36, "below_conduction_band_eV": 1.5}], "formation_energy_with_fermi_level_at_valence_band_top_eV": {"+1": 2.7, "-1": 3.41}, "formation_energy_with_fermi_level_in_mid_gap_eV": 2.49, "growth_for_these_energies": {"favours_the_defect": "most", "chemical_potentials_from_elements_at_0_K_eV": {"N": -1.03, "S": -0.57}, "in_equilibrium_with": ["N₂ gas at 1000 K and 1 bar", "elemental Sb", "solid Ba₂GeS₄ (structure by analogy)"]}}, "ground_state": {"method": "r²SCAN+rVV10", "program": "our DFT code", "energy_above_hull_meV_per_atom": 0, "magnetic_order": "none"}, "notes_on_the_results": {"notes": ["Aligned by the mean electrostatic potential, HSE06's valence-band top lies 0.27 eV below r²SCAN+rVV10's, and its conduction-band bottom 0.18 eV above r²SCAN+rVV10's, whose gap is 1.41 eV with the supercell's settings. These values leave out spin–orbit coupling, which hardly changes the ground state's gap. Unless it is said below, a deep level stays put while those edges move, so its depth changes by that edge's shift.", "The level (+1/−1) is where those two charges cross, but the charge 0 may be stable between them, since the search for a trapped hole found only one that has at most a quarter of its orbital on any one atom, and whose depth this method can't give. Such a carrier can still be a small polaron that one atom shares with its neighbours. By r²SCAN or r²SCAN+rVV10, with the self-interaction taken out, most that we examined had over two thirds of their orbital on seven atoms. The charge of +1 may not be stable at all, since the state at a charge of 0 may lie lower.", "At a charge of −1, it has 1 Ge at 1.83 Å and 1 Sb at 2.07 Å, where S had 1 Ge at 2.21 Å and 1 Sb at 2.88 Å, and lies 0.6 Å off the site. At a charge of +1, it has 1 S at 1.72 Å and 1 Ge at 1.90 Å, where S had 1 Ge at 2.21 Å and 1 Sb at 2.88 Å (of which 1 Sb is now 4.23 Å away), and lies 1.3 Å off the site.", "These further numbers aren't settled. A state at a charge of 0 isn't counted, since a carrier might trap itself more deeply. If it is counted, then by r²SCAN+rVV10's own states, at +1, 0 and −1, (0/−1) lies 0.01 eV inside the valence band. A carrier in a wide orbital is counted from its band edge there, and moves with it from r²SCAN to HSE06. The energy of a hole in a wide orbital depends on the cell. At its one k-point, the perfect crystal's highest filled level lies 0.13 eV below the valence-band top. At a charge of 0 the search for a trapped hole found one that is bound by 0.32 eV, but only 24% of it lies on its leading atom. The distortion that traps the hole costs 0.50 eV, so that its light would peak at 1.04 eV."]}, "run_times": {"this_property": ["Our DFT code, r²SCAN single point, 2 runs (68 atoms): 13 s (8 k-points) and 27 s (36 k-points) on 16 vCPUs (AMD EPYC).", "Our DFT code, r²SCAN single point with band energies, 3 runs (68 atoms): from 19 s (8 k-points, bands at 3 k-points) to 44 s (8 k-points, bands at 21 k-points) on 16 vCPUs (AMD EPYC), summing to 94 s.", "Our DFT code, HSE06 single point (68 atoms, 2 k-points): 6.5 min on 32 vCPUs (AMD EPYC).", "Our DFT code, r²SCAN DFPT Γ-point phonons, permittivity and Born charges with their ground state (68 atoms, 3×3×3 k-mesh, further k-points of its own for the field's response): 12 min on 16 vCPUs (AMD EPYC).", "pydefect, finite-size charge corrections, 16 runs: 2 to 4 s each on 4 vCPUs, summing to 40 s.", "Its runs, timed or not, include those on the perfect crystal, and any on an element, but not those behind its hull of competing phases."]}}